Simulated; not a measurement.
{"formula": "Pd3Sn", "space_group": "Pmmn", "property": "plasma frequency and Fermi velocity", "method": {"name": "r²SCAN", "program": "The DFT code and BoltzTraP2 26.3.1", "known_error": "In our tests on 28 metals, its plasma frequencies missed the measured ones by 13% in the median and were mostly too high, most of all in the magnets Fe and FeSn, at 1.7 and 2.6 times the measured."}, "notes": ["BoltzTraP2 interpolated the bands from 678 irreducible k-points. The sums over the Fermi surface are at 300 K, without spin–orbit coupling. The plasma frequency is Drude's, unscreened. All electrons are taken to have one mean free path λ, which isn't calculated. Correlations that make electrons heavier are left out."], "structure": {"origin_choice": 2, "cell": {"a": 4.627, "b": 5.756, "c": 4.806}, "sites": [["Pd", "2a", 0.25, 0.25, 0.1833], ["Pd", "4e", 0.25, 0.5006, 0.6833], ["Sn", "2b", 0.25, 0.75, 0.1865]], "relaxed_in": "r²SCAN", "starting_structure": "a guess, made by putting other elements into another crystal's structure, and relaxing or resizing it with learned potentials"}, "values": {"plasma_frequency_eV": 6.01, "rms_fermi_velocity_1e5_m_per_s": 7.86, "resistivity_times_mean_free_path_1e-16_ohm_m2": 10.9, "lowest_plasma_frequency_eV": 5.18, "highest_plasma_frequency_eV": 6.61, "resistivity_times_mean_free_path_along_best_axis_1e-16_ohm_m2": 9.02, "resistivity_times_mean_free_path_along_worst_axis_1e-16_ohm_m2": 15.1}, "ground_state": {"method": "r²SCAN", "program": "dft", "energy_above_hull_meV_per_atom": 18, "magnetic_order": "none"}, "notes_on_the_results": {"notes": ["The plasma frequency is 6.61 eV along a, 6.16 along c and 5.18 along b, with a root mean square of 6.01. On their own k-mesh, these sums have 0.36 states per eV and atom at the Fermi level.", "The resistivity times λ is 9.02 × 10⁻¹⁶ Ω m² along a, 10.2 along c and 15.1 along b, with a harmonic mean of 10.9.", "The remaining notes are on the crystal's structure and ground state.", "The crystal lies 18 meV per atom above another structure of this formula, a measured one (COD 9004160) in space group Pm-3m."]}, "run_times": {"this_property": ["r²SCAN single point with band energies (8 atoms, 360 k-points, bands at 112 k-points): 21 s on 4 vCPUs (Intel Xeon).", "r²SCAN single point with band energies, 4 runs (8 atoms, 360 k-points): from 19 s to 23 s (both of those: bands at 320 k-points) on 16 vCPUs (Intel Xeon), summing to 84 s.", "BoltzTraP2, band interpolation and Boltzmann transport, 3 runs (8 atoms, 6 bands): from 6 s (112 irreducible k-points) to 9 s (678 irreducible k-points) on 4 vCPUs (AMD EPYC), summing to 22 s.", "Together these used 25 vCPU-minutes."]}}